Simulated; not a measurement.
{"formula": "Au3In2Sb2", "space_group": "C2/m", "property": "Mössbauer parameters", "of": {"nucleus": "121Sb"}, "method": {"name": "r²SCAN", "program": "dft", "known_error": "In our tests its isomer shifts missed 16 measured ones by 0.5 mm/s on average, and its quadrupole couplings missed 83 measured ones of various elements, three of them Sb's, by 10% in the median."}, "notes": ["The parameters are for atoms at rest. Velocities are for the γ ray of 37.13 keV. The coupling is eQVzz, for the ground level's tabulated quadrupole moment Q of −543 mb (Stone, IAEA, INDC(NDS)-0833, 2021).", "The isomer shift is against InSb, from the density at the nucleus by a straight line that is fitted to the measured shifts of 16 sites. In our tests that line put InSb itself at +0.47 mm/s, and not at zero. How well it ranks similar crystals hasn't been tested.", "Spin–orbit coupling is left out, which can move the gradients at and beside Au, In and Sb. In our tests it moved some heavy elements' by next to nothing, and Bi's in Bi₂Se₃ by over half."], "structure": {"cell": {"a": 13.009, "b": 4.443, "c": 6.915, "beta": 122.56}, "sites": [["Au", "2a", 0, 0, 0], ["Au", "4i", 0.2703, 0, 0.2882], ["In", "4i", 0.3648, 0, 0.0117], ["Sb", "4i", 0.1046, 0, 0.4686]], "relaxed_in": "r²SCAN", "starting_structure": "a guess, made by putting other elements into another crystal's structure, and relaxing or resizing it with learned potentials"}, "values": {"sites": {"Sb": {"isomer_shift_mm_per_s": -1.32, "quadrupole_coupling_mm_per_s": -4.69, "Vzz_1e21_V_per_m2": 10.7, "asymmetry": 0.56, "Vzz_axis": "towards a neighbouring Au"}}}, "ground_state": {"method": "r²SCAN", "program": "dft", "energy_above_hull_meV_per_atom": 10, "magnetic_order": "none"}, "notes_on_the_results": {"notes": ["By Löwdin's projections, Sb's valence shell holds 1.76 s and 3.39 p electrons, of which the p orbital along the axis of Vzz holds 1.06 electrons, and the two across it 1.17 each on average. These counts move charge from anions to cations, so they compare only between sites with like neighbours, and to about 0.03 electron. In our tests an imbalance of under 0.2 electron followed the gradient poorly. In a few test crystals an s electron was worth about −19 mm/s of shift, and a p electron +1."]}, "run_times": {"this_property": ["r²SCAN single point with electric field gradients, 2 runs (7 atoms): 16 s (1,080 k-points) and 31 s (2,304 k-points) on 16 vCPUs (AMD EPYC).", "r²SCAN single point (7 atoms, 576 k-points): 15 s on 16 vCPUs (AMD EPYC).", "Together these used 17 vCPU-minutes."]}}